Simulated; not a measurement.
{"formula": "Cs2TlBr3", "space_group": "C2/m", "property": "spin–orbit splittings at the band edges", "method": {"name": "r²SCAN with spin–orbit coupling", "program": "dft", "known_error": "In our tests on 11 semiconductors with no atom heavier than tellurium, r²SCAN's split-off energies were typically 5% under the measured ones (in Carrier and Wei, arXiv:cond-mat/0403409), while its gaps are usually too narrow, and its spin splittings have had only one test against measurement (Sakano et al., arXiv:1205.3005)."}, "notes": ["The bands, and so the gap, were made self-consistent with spin–orbit coupling, with no atom moved.", "The crystal has an inversion, which with time reversal keeps every level twofold, so no band's spins are split.", "The ground state's gap with the coupling is from another run, whose band edges were sought in another way.", "Coordinates of k are in the reciprocal axes of the conventional cell.", "The remaining notes are on the crystal's structure and ground state.", "Without spin–orbit coupling, the gap in r²SCAN+rVV10 of a halide of Tl or Pb is typically about 10% too narrow.", "With spin–orbit coupling a gap in r²SCAN+rVV10 is usually too narrow, so it needn't be nearer the real one than the gap without."], "structure": {"cell": {"a": 8.583, "b": 14.857, "c": 8.58, "beta": 109.53}, "sites": [["Cs", "2a", 0, 0, 0], ["Cs", "2d", 0, 0.5, 0.5], ["Cs", "4g", 0, 0.3382, 0], ["Tl", "4h", 0, 0.1682, 0.5], ["Br", "4i", 0.2273, 0, 0.7292], ["Br", "8j", 0.247, 0.1742, 0.2646]], "relaxed_in": "r²SCAN+rVV10", "starting_structure": "a calculated one from the Alexandria database"}, "values": {"r²SCAN_gap_without_the_coupling_eV": 4.12, "r²SCAN_gap_with_the_coupling_eV": 3.84, "valence_top_at": "near k = (0.17, 0, −0.17)", "conduction_bottom_at": "zone-boundary point k = (0, 0, 0.5)", "valence_spin_splitting_meV": 0, "valence_spin_splitting_coefficient_α_eV_Å": 0, "conduction_spin_splitting_meV": 0, "conduction_spin_splitting_coefficient_α_eV_Å": 0}, "ground_state": {"method": "r²SCAN+rVV10", "program": "dft", "energy_above_hull_meV_per_atom": 49, "magnetic_order": "none"}, "notes_on_the_results": {"notes": ["Without the coupling, neither edge is a threefold level that lies clear of the other bands, so no split-off energy is given."]}, "run_times": {"this_property": ["r²SCAN single point, 2 runs (12 atoms): 10 s (3×3×3 k-mesh) and 27 s (84 k-points) on 4 vCPUs (Intel Xeon).", "r²SCAN single point with band energies, 2 runs (12 atoms, 3×3×3 k-mesh): 12 s (bands at 33 k-points) and 13 s (bands at 51 k-points) on 16 vCPUs (Intel Xeon).", "r²SCAN+SOC single point with band energies (12 atoms, 3×3×3 k-mesh, with a search for the band edges over many further k-points): 8 s on 16 vCPUs (AMD EPYC).", "Together these used 11 vCPU-minutes."]}}